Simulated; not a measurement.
{"formula": "Cu6MgOF11", "space_group": "P1", "property": "relaxed structure and formation energy", "method": {"name": "r²SCAN+U (U = 3 eV on Cu)", "program": "dft", "known_error": "On oxides, oxysalts and halides of mono- and divalent Cu in our tests, each left out of the fit of its elements' energies, it missed measured formation enthalpies by 0.02 eV per atom on average. Its competing phases and elements may have used any of our builds. Put on one zero, their energies agreed within 0.13 meV per atom in nine of ten, but about one magnetic run in fifty ended in another state."}, "notes": ["The hull is built from a list of measured and predicted phases of these elements, in the same method. Most of those were relaxed by a learned potential and then loosely by DFT, which in a few left the potential's cell as it was.", "The energies of the metals with a U, and of O₂, F₂ and Cl₂, each have a shift that is fitted to measured formation enthalpies.", "A label such as Cu1 counts that element's sites, in the structure's order.", "The formation energy is relative to Cu's fitted energy, hcp Mg, O₂'s fitted energy and F₂'s fitted energy.", "Its gap is called direct or indirect in the zone of the magnetic cell, which is twice as large as the crystal's primitive cell and folds its bands.", "In our tests on five chlorides and bromides, the gap in r²SCAN with a U was up to 1.5 eV too narrow. We have tested no fluoride, whose gap may be several eV too narrow.", "r²SCAN+U can choose the wrong magnetic order, or give one to a crystal that really has none."], "caution": "Some of these results are doubtful; see the notes after them.", "values": {"formation_energy_eV_per_atom": -1.936, "energy_above_hull_meV_per_atom": 95, "band_gap_eV": 0.55, "gap_is_direct": false, "least_direct_gap_eV": 0.58, "density_g_per_cm3": 4.77, "volume_Å3_per_atom": 11.54, "magnetic_order": "antiferromagnetic", "kind_of_order_is_decided_in_this_method": false, "net_moment_μB_per_formula_unit": 0.0, "dimensions_of_bonding": 3, "is_polar": true, "nearest_neighbours_Å": {"Cu–F": 1.87, "Mg–F": 1.89, "Cu–O": 1.91}, "neighbours": {"Cu1": "5 F (4 at 1.96 to 2.33 and 1 at 2.65 Å) [2 more F at 2.86 to 2.87 Å]", "Cu2": "5 F (3 at 1.92 to 1.96 and 2 at 2.36 to 2.56 Å) and 1 O at 1.92 Å [1 more F at 2.97 Å]", "Cu3": "4 F (1 at 1.92, 2 at 1.93 and 1 at 2.22 Å) and 1 O at 1.93 Å [distorted CuF₄O square pyramid]", "Cu4": "1 O at 1.91 Å and 5 F (3 at 1.92 to 1.93, 1 at 2.39 and 1 at 2.68 Å)", "Cu5": "6 F at 1.87 to 2.41 Å [CuF₆ octahedron, uneven bonds, angles 77 to 101°]", "Cu6": "1 O at 1.91 Å and 5 F (4 at 1.93 to 2.19 and 1 at 2.53 Å) [CuOF₅ octahedron, uneven bonds, angles 75 to 104°]", "Mg": "6 F at 1.89 to 2.19 Å", "O": "4 Cu (2 at 1.91, 1 at 1.92 and 1 at 1.93 Å)", "F1": "3 Cu (1 at 1.91, 1 at 1.96 and 1 at 2.23 Å, the nearest two 139° apart)", "F2": "1 Mg at 1.92 Å and 2 Cu at 1.93 and 2.36 Å", "F3": "3 Cu (1 at 1.92, 1 at 1.93 and 1 at 2.53 Å, the nearest two 128° apart)", "F4": "3 Cu (1 at 1.92, 1 at 1.96 and 1 at 2.68 Å) and 1 Mg at 2.19 Å", "F5": "3 Cu (1 at 1.93, 1 at 1.94 and 1 at 2.41 Å, the nearest two 90° apart)", "F6": "4 Cu (1 at 1.92, 2 at 2.19 to 2.23 and 1 at 2.65 Å)", "F7": "2 Cu at 1.92 and 2.39 Å and 1 Mg at 1.98 Å", "F8": "1 Cu at 1.87 Å and 1 Mg at 1.89 Å", "F9": "3 Cu (1 at 2.00, 1 at 2.22 and 1 at 2.56 Å) and 1 Mg at 2.19 Å", "F10": "3 Cu (1 at 1.92, 1 at 1.93 and 1 at 2.02 Å)", "F11": "3 Cu (1 at 1.96, 1 at 2.02 and 1 at 2.33 Å) and 1 Mg at 2.07 Å"}, "shortest_distances_of_other_pairs_Å": {"Cu–Cu": 2.75, "Cu–Mg": 3.03}, "lowest_mixture_of_other_formulas": [{"formula": "CuF2", "space_group": "P2_1/c", "share_of_atoms": 0.632, "formation_energy_eV_per_atom": -1.878, "structure_is_from": "the Materials Project"}, {"formula": "MgF2", "space_group": "P4_2/mnm", "share_of_atoms": 0.158, "formation_energy_eV_per_atom": -3.849, "structure_is_from": "the Materials Project"}, {"formula": "Cu2OF2", "space_group": "C2/c", "share_of_atoms": 0.132, "formation_energy_eV_per_atom": -1.458, "structure_is_from": "our own calculations"}, {"formula": "Cu2O", "space_group": "Pn-3m", "share_of_atoms": 0.079, "formation_energy_eV_per_atom": -0.575, "structure_is_from": "the Materials Project"}], "energy_above_that_mixture_meV_per_atom": 95}, "structure": {"cell": {"a": 5.128, "b": 5.589, "c": 7.836, "alpha": 91.27, "beta": 98.39, "gamma": 98.87}, "sites": [["Cu", "1a", 0, 0, 0], ["Cu", "1a", -0.0389, 0.7163, 0.4311], ["Cu", "1a", 0.2558, 0.354, 0.5172], ["Cu", "1a", 0.4256, 0.8612, 0.7418], ["Cu", "1a", 0.4664, 0.5677, 0.0876], ["Cu", "1a", 0.8966, 0.3988, 0.7506], ["Mg", "1a", 0.5645, 0.0479, 0.308], ["O", "1a", 0.1437, 0.6123, 0.6419], ["F", "1a", 0.1374, 0.3922, 0.9691], ["F", "1a", 0.2156, 0.0785, 0.3575], ["F", "1a", 0.2139, 0.1145, 0.6872], ["F", "1a", 0.3322, 0.8702, 1.0698], ["F", "1a", 0.2217, 0.5659, 0.3276], ["F", "1a", 0.6438, 0.6378, 0.8462], ["F", "1a", 0.6782, 0.8574, 0.5081], ["F", "1a", 0.6422, 0.3122, 0.1667], ["F", "1a", 0.6837, 0.3285, 0.5157], ["F", "1a", 0.7037, 0.1172, 0.8411], ["F", "1a", 0.7776, 0.8054, 0.2094]], "relaxed_in": "r²SCAN+U (U = 3 eV on Cu)", "before_relaxation": {"source": "a calculated one from the Materials Project", "space_group": "P1", "cell": {"a": 4.872, "b": 5.609, "c": 8.339, "alpha": 90.38, "beta": 94.22, "gamma": 96.23}, "sites": [["Cu", "1a", 0, 0, 0], ["Cu", "1a", 0.0097, 0.6625, 0.3811], ["Cu", "1a", 0.2976, 0.3031, 0.4552], ["Cu", "1a", 0.4542, 0.793, 0.6889], ["Cu", "1a", 0.49, 0.5075, 0.0265], ["Cu", "1a", 0.9422, 0.334, 0.6956], ["Mg", "1a", 0.6332, 0.0194, 0.2726], ["O", "1a", 0.1862, 0.5536, 0.5849], ["F", "1a", 0.1991, 0.2875, 0.9167], ["F", "1a", 0.2381, 0.0344, 0.2859], ["F", "1a", 0.2441, 0.051, 0.6145], ["F", "1a", 0.2783, 0.7851, 0.9573], ["F", "1a", 0.2881, 0.5231, 0.2629], ["F", "1a", 0.6754, 0.5529, 0.7845], ["F", "1a", 0.7071, 0.8114, 0.4531], ["F", "1a", 0.7171, 0.2235, 0.0916], ["F", "1a", 0.7352, 0.2864, 0.4255], ["F", "1a", 0.7398, 0.043, 0.775], ["F", "1a", 0.7841, 0.7581, 0.1438]]}}, "notes_on_the_results": {"notes": ["DFT reaches this structure both by itself and after a learned potential has taken the relaxation's first steps. No distortion of lower symmetry was looked for, except any that an order of spins or orbitals brings, so the crystal may be unstable against one.", "The crystal's relaxation moved far from the starting structure.", "Through its 0 to 1 O and 4 to 6 F, each Cu shares edges with 2 to 3 Cu and 0 to 1 Mg, and corners with 5 to 9 Cu (Cu–F/O–Cu 91 to 154°) and 0 to 2 Mg. Through its 6 F, Mg shares edges with 3 Cu, and corners with 8 Cu.", "Another structure of this formula, one from the Materials Project in space group P1 too but with its atoms arranged differently, lies 10 meV per atom below the crystal. That structure has a formation energy of −1.946 eV per atom and 11.7 Å³ per atom, and is listed with 19 atoms in its primitive cell. On its own mesh of k-points, that structure's gap is zero in r²SCAN+U (a full calculation may find another magnetic order, and a gap that differs by about 1 eV).", "The magnetic order is undecided, since the lowest states are too close to rank with confidence.", "The gap depends on the order: in r²SCAN+U and on the same k-points, another state, with a net moment of 3.0 μB per formula unit, has a gap that is 0.17 eV narrower.", "Occupations of the d shells' natural orbitals, out of 1 for each spin, with U = 3 eV on Cu: Cu1, majority 1.00 × 4, 0.96 and minority 1.00 × 3, 0.99, 0.93; Cu2, majority 1.00 × 3, 0.99 × 2 and minority 1.00 × 3, 0.99, 0.28; Cu3, majority 1.00 × 3, 0.99 × 2 and minority 1.00 × 3, 0.99, 0.28; Cu4, majority 1.00, 0.99 × 4 and minority 1.00 × 3, 0.98, 0.27. Other sites are left out.", "The electrons with a U may settle in several states, and this is the lowest that a search found in this cell."]}, "run_times": {"relaxation_and_ground_state": ["The learned potential PET-MAD, first guess at the structure, which DFT may not use (19 atoms): 19 s on 4 vCPUs (AMD EPYC).", "r²SCAN+U single point, 66 runs: from 9 s (19 atoms, 40 k-points, spin-polarised) to 3.2 min (38 atoms, 48 k-points, spin-polarised, light settings) on 16 vCPUs, summing to 68 min.", "r²SCAN+U search for the lowest filling of the orbitals, 2 runs (19 atoms, 12 k-points, spin-polarised, light settings): 26 to 30 min each on 4 vCPUs (Intel Xeon).", "r²SCAN+U search for the lowest filling of the orbitals (38 atoms, 9 k-points, spin-polarised, light settings): 14 s on 16 vCPUs (AMD EPYC).", "r²SCAN+U relaxation, 6 runs (spin-polarised): from 25 s (19 atoms, 48 k-points, 2 steps) to 5.0 min (19 atoms, 192 k-points, 18 steps) on 16 vCPUs (Intel Xeon), summing to 13 min.", "r²SCAN+U single point with band energies, 2 runs (38 atoms, 96 k-points, spin-polarised): 89 s (bands at 62 k-points) and 7.2 min (bands at 186 k-points) on 16 vCPUs.", "Together these used 28 vCPU-hours."]}}